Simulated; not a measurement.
{"formula": "C8H24Cl2S2Sb2Sn", "space_group": "P2_1/c", "property": "Mössbauer parameters", "of": {"nucleus": "119Sn"}, "method": {"name": "r²SCAN+rVV10", "program": "dft", "known_error": "In our tests its isomer shifts missed 27 measured ones by 0.12 mm/s on average, and its splittings were typically a quarter off, and too large for tin(II)."}, "notes": ["The parameters are for atoms at rest. Velocities are for the γ ray of 23.87 keV. The splitting has the sign of eQVzz, for the excited level's tabulated quadrupole moment Q of −132 mb (Stone, IAEA, INDC(NDS)-0833, 2021).", "The isomer shift is against CaSnO₃ or SnO₂, from the density at the nucleus by a straight line that is fitted to the measured shifts of 27 sites. How well it ranks similar crystals hasn't been tested.", "Spin–orbit coupling is left out, which can move the gradients at and beside Sn and Sb. In our tests it moved some heavy elements' by next to nothing, and Bi's in Bi₂Se₃ by over half.", "The remaining notes are on the crystal's structure and ground state.", "In a crystal of molecules, the gap in r²SCAN+rVV10 was typically 35 to 45% narrower than by G₀W₀ in our tests."], "structure": {"cell": {"a": 9.051, "b": 9.94, "c": 12.466, "beta": 127.86}, "sites": [["Sn", "2a", 0, 0, 0], ["C", "4e", 0.1539, 0.0819, 0.9366], ["C", "4e", 0.2181, 0.044, 0.4543], ["C", "4e", 0.283, 0.5981, 0.2254], ["C", "4e", 0.4724, 0.7483, 0.5747], ["Sb", "4e", 0.2482, 0.6442, 0.0449], ["H", "4e", 0.0605, 0.1407, 0.8443], ["H", "4e", 0.2618, 0.1463, 1.0187], ["H", "4e", 0.1576, 0.1136, 0.4854], ["H", "4e", 0.2375, 0.4942, 0.216], ["H", "4e", 0.1296, 0.0327, 0.3445], ["H", "4e", 0.2153, -0.0005, 0.9183], ["H", "4e", 0.1987, 0.6676, 0.2348], ["H", "4e", 0.3569, 0.0779, 0.4931], ["H", "4e", 0.4308, 0.6085, 0.3105], ["H", "4e", 0.3967, 0.2032, 0.3447], ["H", "4e", 0.4504, 0.7523, 0.4785], ["H", "4e", 0.4666, 0.6457, 0.602], ["S", "4e", 0.03, 0.2428, 0.1127], ["Cl", "4e", 0.3213, 0.5608, 0.733]], "relaxed_in": "r²SCAN+rVV10", "starting_structure": "a measured one from the Crystallography Open Database"}, "values": {"sites": {"Sn": {"isomer_shift_mm_per_s": 1.56, "quadrupole_splitting_mm_per_s": 4.17, "Vzz_1e21_V_per_m2": -50.1, "asymmetry": 0.15, "Vzz_axis": "towards a neighbouring C"}}}, "ground_state": {"method": "r²SCAN+rVV10", "program": "dft", "energy_above_hull_meV_per_atom": 110, "magnetic_order": "none"}, "notes_on_the_results": {"notes": ["By Löwdin's projections, Sn's valence shell holds 1.15 s and 1.76 p electrons, of which the p orbital along the axis of Vzz holds 0.69 electrons, and the two across it 0.54 each on average. These counts move charge from anions to cations, so they compare only between sites with like neighbours, and to about 0.03 electron. In our tests an imbalance of under 0.2 electron followed the gradient poorly. In a few test crystals an s electron was worth about +3.6 mm/s of shift, and a p electron −0.4.", "The remaining notes are on the crystal's structure and ground state.", "Its volume ends 7% smaller than in the measured structure from which it began. The calculation leaves out thermal and zero-point expansion."]}, "run_times": {"this_property": ["r²SCAN+rVV10 single point with electric field gradients (78 atoms, 54 k-points): 34 s on 16 vCPUs (Intel Xeon).", "r²SCAN+rVV10 single point (78 atoms, 54 k-points): 95 s on 16 vCPUs (Intel Xeon).", "Together these used 34 vCPU-minutes."]}}